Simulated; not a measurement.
{"formula": "Ho3CuSiS7", "space_group": "P6_3", "property": "Bader charges", "method": {"name": "r²SCAN, with Bader's analysis of the density", "program": "our DFT code", "known_error": "In our tests on ten compounds of lanthanides with 4f in the core, our DFT code's charge on the lanthanide was 0.03 to 0.08 e higher than VASP's, and no other element's differed by more."}, "notes": ["Sites are numbered by element in the order of the structure's list, and are given only where an element's atoms differ by 0.05 e or more.", "A Bader charge is not an oxidation state: in a salt it's usually smaller, and in an alloy it also counts how the atoms share the space.", "Our own script averages the atoms' charges, and gives any maximum of the density on a bond between two like atoms of a non-metal or metalloid to those atoms.", "The remaining notes are on the crystal's structure and ground state.", "Ho is calculated as trivalent, with its 4f electrons held in the core, so their moment and levels are left out. Its PAW file is pslibrary's, regenerated with an added f projector that was set by agreement with VASP.", "r²SCAN puts Cu's and Ag's filled d levels too high, so such a compound's gap is typically 0.6 to 1.1 eV too narrow, and can close."], "values": {"mean_charges_e": {"Ho": 1.98, "Cu": 0.38, "Si": 2.71, "S": -1.29}, "charges_of_unlike_sites_e": {"S1": -1.39, "S2": -1.2, "S3": -1.35}, "mean_basin_volumes_Å3": {"Ho": 15.2, "Cu": 12.5, "Si": 5.3, "S": 24.8}}, "structure": {"cell": {"a": 9.817, "c": 5.685}, "sites": [["Ho", "6c", 0.1303, 0.3576, 0], ["Cu", "2a", 0, 0, 0.4515], ["Si", "2b", "1/3", "2/3", 0.5892], ["S", "2b", "1/3", "2/3", 0.2197], ["S", "6c", 0.0958, 0.2579, 0.4687], ["S", "6c", 0.1058, 0.5824, 0.7388]], "relaxed_in": "r²SCAN", "starting_structure": "a calculated one from the Materials Project"}, "ground_state": {"method": "r²SCAN", "program": "our DFT code", "energy_above_hull_meV_per_atom": 0, "magnetic_order_without_4f_moments": "none"}, "run_times": {"this_property": ["Our DFT code, r²SCAN single point with Bader charges (24 atoms, 112 k-points): 20 s on 16 vCPUs (AMD EPYC)."]}}